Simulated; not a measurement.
{"formula": "MgHg4Se5", "space_group": "I-4m2", "property": "surface energy and work function", "of": {"face": "(1 0 1)", "terminations": ["Hg, with Se at 0.22 Å and Mg at 0.85 Å beneath it as cut", "Se, with Hg at 0.22 Å and Se at 0.83 Å beneath it as cut"]}, "method": {"name": "r²SCAN+rVV10 on a slab", "program": "dft", "known_error": "In our r²SCAN tests, work functions were 0.2 eV too low on average and up to 0.7 (37 faces of 16 crystals), and five elements' mean surface energies within 21% of measurement; compounds' are untested."}, "notes": ["The surface stress is rough: in our test on one face of a metal, it went from 0.8 to 1.9 N/m with the mesh and the thickness.", "The cut breaks 6.0 Hg–Se (2.66 to 2.67 Å) and 1.5 Mg–Se (2.57 Å) bonds per nm², for the two new faces together.", "The slab's two sides differ, so its energy and stress are their means, and any pair of numbers is in the order of the terminations.", "The slab is bare and stoichiometric. A learned potential (PET-OMat) chose its cut and starting positions, from which r²SCAN+rVV10 relaxed it, with its middle held. A reconstruction may have been missed, and no other thickness was tried.", "The values leave out spin–orbit coupling."], "caution": "Some of these results are doubtful; see the notes after them.", "values": {"mean_surface_energy_J_per_m2": 0.41, "work_function_eV": null, "mean_tensile_surface_stress_averaged_over_directions_N_per_m": 0.2, "outer_atoms_move_out_from_slab_middle_A": [{"Hg": -0.59}, {"Se": 0.14}]}, "structure": {"cell": {"a": 4.322, "c": 30.379}, "sites": [["Mg", "2a", 0, 0, 0], ["Hg", "4e", 0, 0, 0.199], ["Hg", "4e", 0, 0, 0.403], ["Se", "2c", 0, 0.5, 0.25], ["Se", "4f", 0, 0.5, 0.0457], ["Se", "4f", 0, 0.5, 0.6481]], "relaxed_in": "r²SCAN+rVV10", "starting_structure": "a calculated one, made by putting other elements into a structure from the Materials Project or the Crystallography Open Database and relaxing it with the learned potential PET-OMat", "slab": {"atoms": 30, "thickness_A": 12.8, "surface_cell": {"a": 4.32, "b": 15.49, "gamma": 98.0}}}, "ground_state": {"method": "r²SCAN+rVV10", "program": "dft", "energy_above_hull_meV_per_atom": 31, "magnetic_order": "none"}, "notes_on_the_results": {"notes": ["The crystal has next to no gap, but the slab has one of 0.23 eV, and its Fermi level is taken at the middle of that. So its levels are unreliable, and aren't given as values.", "Another cut of this face gives 0.41 J/m², as the mean of its two sides.", "The remaining notes are on the crystal's structure and ground state.", "The ground state's bands, in r²SCAN+rVV10, touch or overlap only slightly, and that functional can close a real gap."]}, "run_times": {"this_property": ["The learned potential PET-OMat, first guess at the structure, which DFT may not use (10 atoms): 8 s on 4 vCPUs (Intel Xeon).", "The learned potential PET-OMat, screening and relaxations of candidate slabs, 3 runs (at most 112 atoms): from 62 s (1 face) to 6.8 min (14 faces) on 16 vCPUs (AMD EPYC), summing to 9.4 min.", "r²SCAN+rVV10 relaxation in a fixed cell, 6 runs (cell with vacuum): from 44 s (20 atoms, 36 k-points, 5 steps) to 2.6 min (30 atoms, 27 k-points, 6 steps) on 16 vCPUs (AMD EPYC), summing to 12 min.", "r²SCAN+rVV10 single point, 9 runs: from 41 s (20 atoms, 81 k-points, cell with vacuum) to 1.9 min (30 atoms, 52 k-points, cell with vacuum) on 16 vCPUs (AMD EPYC), summing to 14 min.", "r²SCAN+rVV10 single point with band energies, 4 runs (cell with vacuum): from 53 s (20 atoms, 81 k-points, bands at 20 k-points) to 2.8 min (30 atoms, 52 k-points, bands at 24 k-points) on 16 vCPUs (AMD EPYC), summing to 7.1 min.", "Together these used 11 vCPU-hours.", "These runs were for 6 cuts of its faces together."]}}